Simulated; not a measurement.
{"formula": "MnZn2", "space_group": "I4/mmm", "property": "orbital make-up of the electronic states", "method": {"name": "r²SCAN, with Löwdin's projections of the states", "program": "our DFT code", "known_error": "In our tests on 61 crystals, our DFT code and VASP agreed within 0.05 eV on a centre and 1 point on a share nine times in ten, but another choice of orbitals often changes a share by 10 to 60% of itself, and typically moves a centre by 0.1 eV, or by 0.3 for an early metal's d and 0.7 for a metal's p."}, "notes": ["Our DFT code projects the states on free atoms' orbitals, made orthogonal by Löwdin's method, and our own script averages over energy, so counts and shares are approximate.", "A shell's centre is the mean energy of the middle 80% of its filled states, over all its element's atoms, and its marks are the means around their 10% and 90% points. Its count includes its share of the bonds, so a formally empty shell has one too.", "In our tests against measurement (in arXiv:1505.05245 and arXiv:2007.11150), r²SCAN put the d states of Zn and Cd 1.6 to 3.2 eV too high.", "Energies are from the Fermi level, and states are counted down to −12 eV, or −17 for Zn 3d. A shell may have gaps between its marks, so its centre is a mean and needn't be a level. Weight in a distant band can pull a mark far out, and the centre too.", "Densities of states are of both spins, and are converged to about 5%, except beside narrow peaks and in dips. Those at the Fermi level are averaged over about 0.1 eV, so beside a steep edge they take in its tail.", "The remaining notes are on the crystal's structure and ground state.", "r²SCAN can give a metal moments that are too large, or that the real one lacks, and can choose the wrong order.", "r²SCAN's large moments on Mn made several metals' volumes over 5% too large in our tests."], "caution": "Some of these results are doubtful; see the notes after them.", "structure": {"cell": {"a": 2.78, "c": 11.033}, "sites": [["Mn", "2a", 0, 0, 0], ["Zn", "4e", 0, 0, 0.3318]], "relaxed_in": "r²SCAN", "starting_structure": "a calculated one from the Alexandria database"}, "values": {"filled_shells": {"Mn 3d": {"electrons_per_atom": 5.8, "centre_eV": -3.13, "lower_mark_eV": -4.7, "upper_mark_eV": -1.3}, "Zn 3d": {"electrons_per_atom": 10.0, "centre_eV": -7.76, "lower_mark_eV": -8.4, "upper_mark_eV": -7.3}}, "states_at_the_fermi_level_per_eV_per_atom": 0.36, "mean_states_per_eV_per_atom_in_ranges_from_the_fermi_level": {"−1.5 to 0 eV": 0.37, "−0.3 to 0 eV": 0.34, "0 to 0.3 eV": 0.53, "0 to 1.5 eV": 0.44}, "shares_at_the_fermi_level_percent": {"Mn 3d": 48, "Zn 3d": 2, "the rest": 51}, "states_at_the_fermi_level_per_eV_per_atom_of_its_element": {"Mn 3d": 0.52, "Zn 3d": 0.009}}, "ground_state": {"method": "r²SCAN", "program": "our DFT code", "energy_above_hull_meV_per_atom": 27, "magnetic_order": "ferromagnetic", "kind_of_order_is_decided_in_this_method": false}, "notes_on_the_results": {"notes": ["Within 1.5 eV of the Fermi level the density of states, per eV and atom and averaged over about 0.1 eV, is highest (0.60) at +0.20 eV. Within 1.5 eV of the Fermi level it is lowest (0.32) at +1.25 eV.", "The rest of the states lies in shells that aren't named, such as most elements' outer s, or in no orbital, as between the atoms. At the Fermi level it is so large that the named shells are a poor description. Most metals' empty p shells aren't projected on, so their neighbours' counts and shares take in part of that weight.", "The remaining notes are on the crystal's structure and ground state.", "Another structure of this formula, one built by analogy with a form of MnBe₂, in space group P6_3/mmc, lies 27 meV per atom below the crystal.", "The magnetic order is undecided, since the lowest states are too close to rank with confidence."]}, "run_times": {"this_property": ["Our DFT code, r²SCAN single point with density of states (3 atoms, 13×13×13 k-mesh, 24×24×24 k-mesh for the density of states, spin-polarised): 12 s on 16 vCPUs (AMD EPYC)."]}}